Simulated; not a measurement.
{"formula": "ScGe2TaO8", "space_group": "I-4m2", "property": "Raman spectrum", "method": {"name": "harmonic modes at Γ, from force constants, Born charges and Raman tensors by perturbation theory in r²SCAN, with Placzek's formula for a powder's areas at 532 nm and 300 K, off resonance", "program": "The DFT code, with our own scripts for the modes, their symmetries and their areas", "known_error": "In our tests on 40 insulators, half of 110 measured Raman lines were met within 1.4%, and nine in ten within 7%; the line of largest area was the one that is measured strongest in 8 of 10 crystals (whose spectra we took from memory), and no efficiency was set against a measured one."}, "notes": ["Strongest means of largest area. Widths aren't calculated, and a narrow line may stand taller.", "Only a few kinds of bond are examined in naming a mode's motion, so it may also stretch others.", "Polar modes are given at their transverse frequencies, with only the Raman area that is scattered within about 15 cm⁻¹ of those. Their longitudinal and oblique waves scatter at other frequencies, and are left out of the lines, the total and the shares.", "Stability away from Γ wasn't calculated.", "The values leave out spin–orbit coupling.", "The remaining notes are on the crystal's structure and ground state.", "In a wide-gap oxide of Ti, V, Nb, Ta, Mo or W, the gap in r²SCAN is typically 0 to 15% below the measured edge of absorption, by our tests."], "structure": {"cell": {"a": 6.572, "c": 6.209}, "sites": [["Sc", "2a", 0, 0, 0], ["Ge", "2b", 0, 0, 0.5], ["Ge", "2c", 0, 0.5, 0.25], ["Ta", "2d", 0, 0.5, 0.75], ["O", "8i", 0.1965, 0, 0.3125], ["O", "8i", 0.3163, 0, 0.9526]], "relaxed_in": "r²SCAN", "starting_structure": "a calculated one from the Alexandria database"}, "values": {"lines_allowed_by_symmetry": 22, "strongest_line_cm-1": 377, "strongest_line_percent_of_area": 26, "strongest_line_efficiency_1e-9_per_cm_per_sr": 150, "total_efficiency_1e-9_per_cm_per_sr": 570, "lines": [{"frequency_cm-1": 156, "symmetry": "E", "area_percent_of_strongest": 17, "kinetic_energy_and_motion": "Ge 62%, Ta 16%; shifts GeO₄ groups"}, {"frequency_cm-1": 180, "symmetry": "B2", "area_percent_of_strongest": 10, "kinetic_energy_and_motion": "Ta 44%, Sc 43%"}, {"frequency_cm-1": 186, "symmetry": "E", "area_percent_of_strongest": 61, "kinetic_energy_and_motion": "O 86%; turns GeO₄ groups"}, {"frequency_cm-1": 208, "symmetry": "B1", "area_percent_of_strongest": "<1", "kinetic_energy_and_motion": "O 100%; bends GeO₄ groups"}, {"frequency_cm-1": 238, "symmetry": "E", "area_percent_of_strongest": 13, "kinetic_energy_and_motion": "O 70%, Ta 25%"}, {"frequency_cm-1": 267, "symmetry": "E", "area_percent_of_strongest": 7, "kinetic_energy_and_motion": "Ge 53%, O 27%"}, {"frequency_cm-1": 269, "symmetry": "B2", "area_percent_of_strongest": 2, "kinetic_energy_and_motion": "O 45%, Sc 30%, Ta 16%; stretches Sc–O and Ta–O"}, {"frequency_cm-1": 312, "symmetry": "B2", "area_percent_of_strongest": 8, "kinetic_energy_and_motion": "Ge 66%, O 25%; shifts GeO₄ groups"}, {"frequency_cm-1": 340, "symmetry": "E", "area_percent_of_strongest": 16, "kinetic_energy_and_motion": "Sc 63%, Ge 16%; stretches Sc–O"}, {"frequency_cm-1": 369, "symmetry": "E", "area_percent_of_strongest": 4, "kinetic_energy_and_motion": "O 99%; turns GeO₄ groups"}, {"frequency_cm-1": 377, "symmetry": "A1", "area_percent_of_strongest": 100, "kinetic_energy_and_motion": "O 100%; bends GeO₄ groups"}, {"frequency_cm-1": 380, "symmetry": "B1", "area_percent_of_strongest": 2, "kinetic_energy_and_motion": "O 100%; bends GeO₄ groups"}, {"frequency_cm-1": 437, "symmetry": "E", "area_percent_of_strongest": "<1", "kinetic_energy_and_motion": "O 89%; bends GeO₄ groups"}, {"frequency_cm-1": 437, "symmetry": "B2", "area_percent_of_strongest": "<1", "kinetic_energy_and_motion": "Ge 49%, O 40%; bends GeO₄ groups"}, {"frequency_cm-1": 537, "symmetry": "B2", "area_percent_of_strongest": "<1", "kinetic_energy_and_motion": "O 85%; bends GeO₄ groups"}, {"frequency_cm-1": 538, "symmetry": "A1", "area_percent_of_strongest": 18, "kinetic_energy_and_motion": "O 100%; bends GeO₄ groups"}, {"frequency_cm-1": 712, "symmetry": "E", "area_percent_of_strongest": 6, "kinetic_energy_and_motion": "O 87%; stretches Ge–O antisymmetrically"}, {"frequency_cm-1": 797, "symmetry": "E", "area_percent_of_strongest": 18, "kinetic_energy_and_motion": "O 91%; stretches Ge–O antisymmetrically"}, {"frequency_cm-1": 819, "symmetry": "B2", "area_percent_of_strongest": 4, "kinetic_energy_and_motion": "O 87%; stretches Ge–O antisymmetrically"}, {"frequency_cm-1": 885, "symmetry": "A1", "area_percent_of_strongest": 28, "kinetic_energy_and_motion": "O 100%; stretches Ge–O symmetrically"}, {"frequency_cm-1": 899, "symmetry": "B2", "area_percent_of_strongest": 31, "kinetic_energy_and_motion": "O 89%; stretches Ge–O antisymmetrically"}, {"frequency_cm-1": 938, "symmetry": "A1", "area_percent_of_strongest": 39, "kinetic_energy_and_motion": "O 100%; stretches Ge–O symmetrically"}], "optical_modes_by_where_symmetry_allows_them": {"Raman": "4A1 + 2B1", "Raman and infrared": "7B2 + 9E", "neither Raman nor infrared": "2A2"}, "mean_electronic_permittivity": 4.36}, "ground_state": {"method": "r²SCAN", "program": "dft", "energy_above_hull_meV_per_atom": 76, "magnetic_order": "none"}, "notes_on_the_results": {"notes": ["In the vibration at 377 cm⁻¹, with the largest move of an atom taken as 0.1 Å, the first-order changes of length include −0.04 to +0.06 Å for Ta–O (2.03 to 2.21 Å long, and changing most at 2.21) and −0.03 to +0.10 Å for Sc–O (2.10 to 2.33 Å long, and changing most at 2.33).", "For the three strongest lines, the sites with at least 15% of the kinetic energy are: O1 (71%) and O2 (29%) in the A1 line at 377 cm⁻¹; O2 (43%) and O1 (43%) in the E line at 186 cm⁻¹; O1 (84%) and O2 (16%) in the A1 line at 938 cm⁻¹. An element's sites are numbered in the structure's order."]}, "run_times": {"this_property": ["r²SCAN DFPT Γ-point phonons, permittivity and Born charges with their ground state (12 atoms, 4×4×4 k-mesh, further k-points of its own for the field's response): 39 s on 16 vCPUs (Intel Xeon).", "r²SCAN DFPT Raman tensors and χ⁽²⁾ with their ground state (12 atoms, 3×3×3 k-mesh, 4×4×4 k-mesh for the density and further k-points of its own for the field's response): 40 s on 16 vCPUs (Intel Xeon).", "Together these used 21 vCPU-minutes."]}}